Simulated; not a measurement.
{"material": "amorphous Ta₇₃Al₂₇ oxide", "nominal_atomic_percent": {"Al": 8.36, "O": 69.04, "Ta": 22.6}, "how_its_cells_were_made": "The learned potential PET-MAD-S 1.6 cooled 6 melts of about 98 atoms (starting temperature 4200 to 4400 K) at 93 to 97 K/ps, with its pressure corrected to DFT's, to 45% of their starting temperature, and then to 300 K in a few ps. VASP, in r²SCAN+rVV10 without spin, then relaxed each glass's atoms and volume at 0 K. Springs kept the hot anions from pairing. So fast a quench leaves more disorder than a real glass has, and the composition may really crystallise or unmix.", "cell": "Number 1 of 6. One cell's values scatter about the glass's.", "atoms_in_the_cell": {"Al": 8, "O": 67, "Ta": 22}, "structure": {"method": "A learned potential's quench, last relaxed in r²SCAN+rVV10 by our DFT code.", "cubic_cell_side_angstrom": 10.886, "positions_angstrom": {"Al": [[1.74, 8.34, 9.15], [6.67, 8.46, 0.66], [5.0, 10.4, 2.08], [4.55, 8.62, 7.09], [5.19, 3.32, 0.62], [7.08, 10.59, 5.89], [1.24, 10.62, 0.87], [3.71, 5.92, 4.97]], "O": [[8.69, 7.48, 8.0], [5.06, 7.8, 0.39], [4.7, 0.82, 3.15], [9.95, 10.33, 9.3], [10.48, 1.81, 8.6], [10.22, 0.1, 3.1], [7.61, 10.6, 4.23], [8.56, 4.8, 1.6], [10.1, 1.23, 5.62], [6.28, 1.2, 6.33], [7.35, 5.75, 6.45], [9.06, 2.52, 3.07], [2.19, 6.73, 9.73], [8.9, 8.6, 2.27], [4.07, 4.79, 8.24], [3.74, 2.81, 1.52], [4.78, 6.4, 3.58], [10.45, 6.05, 6.54], [0.43, 0.97, 10.76], [5.85, 4.58, 1.93], [8.76, 0.36, 0.86], [0.28, 3.39, 4.98], [3.49, 8.83, 8.6], [9.48, 3.0, 0.05], [10.19, 8.54, 5.96], [1.52, 8.62, 4.96], [6.93, 6.96, 1.63], [6.3, 3.44, 7.3], [1.16, 2.39, 2.61], [0.99, 9.49, 7.75], [3.61, 2.75, 4.53], [1.57, 3.5, 7.43], [6.45, 2.83, 4.19], [10.23, 6.64, 3.65], [3.02, 6.25, 1.64], [1.25, 0.95, 7.03], [5.49, 7.31, 7.92], [3.49, 10.03, 6.36], [2.52, 0.14, 1.9], [9.66, 6.73, 0.86], [0.78, 4.92, 0.83], [4.73, 9.02, 3.14], [7.36, 7.62, 4.1], [5.07, 2.59, 9.74], [4.17, 2.14, 7.22], [6.69, 2.46, 1.24], [6.67, 9.92, 1.7], [4.48, 5.02, 0.03], [7.75, 5.12, 3.79], [4.8, 4.76, 5.78], [0.15, 9.31, 1.08], [1.91, 9.86, 10.17], [1.97, 5.96, 4.97], [7.25, 5.27, 8.92], [2.74, 1.11, 9.17], [2.35, 3.64, 10.11], [8.28, 10.17, 7.1], [5.91, 9.23, 5.97], [9.31, 3.71, 7.13], [8.0, 8.72, 10.47], [9.87, 5.29, 9.33], [5.38, 10.85, 8.53], [7.74, 1.52, 9.16], [1.75, 0.68, 4.44], [10.84, 7.98, 9.42], [4.19, 7.45, 5.73], [4.55, 10.52, 0.36]], "Ta": [[5.88, 5.53, 7.69], [8.49, 10.34, 2.61], [0.87, 0.37, 8.85], [2.49, 5.37, 0.03], [4.95, 6.26, 1.54], [8.85, 5.53, 7.6], [3.06, 1.74, 2.87], [7.42, 3.45, 2.67], [9.8, 8.42, 0.05], [9.93, 4.84, 0.21], [3.89, 10.49, 9.57], [5.16, 2.85, 5.55], [5.59, 8.06, 4.42], [0.4, 7.0, 5.13], [6.1, 1.83, 8.29], [1.8, 10.29, 5.8], [9.6, 9.01, 7.64], [8.46, 6.51, 2.81], [10.7, 1.85, 3.79], [9.31, 1.28, 10.25], [3.1, 3.23, 8.42], [10.81, 2.66, 6.66]]}}, "density": {"method": "The volume that VASP's r²SCAN+rVV10 gave after the learned potential's quench.", "known_error": "It was 4% from the measured density (root mean square) in 45 oxide glasses and dense films.", "g_per_cm3": 6.78}, "thermal_conductivity": {"method": "Calculated by the harmonic theory of Allen and Feldman, in r²SCAN+rVV10 without spin, by our plane-wave PAW DFT code. That relaxed the cell's atoms again at its volume, to 0.003 eV/Å, and found its force constants by perturbation theory, at 500 eV and Γ. They were interpolated to 4×4×4 wavevectors, with the long-ranged forces of the Born charges. A mode's diffusivity sums its couplings to the others by the heat flux, and we gave that sum's delta function a Gaussian's standard deviation of 1.2 meV, which is four spacings of the lower half of the modes. The modes have Bose–Einstein statistics, and the structure is frozen at every temperature. Anharmonicity, the long free paths of sound waves, any electrons' heat and a film's interfaces are left out.", "known_error": "It usually reads low, and it failed its check on films. For about 55 bulk oxide glasses at room temperature, it gave a median 0.8 of the measured value, and 0.65 to 1.1 for eight in ten. About a quarter of those were measured as diffusivities, which we multiplied by our own heat capacities. For 19 oxide and nitride films the median was 0.8 too, but that range was 0.5 to 1.6, and it predicted the changes between one laboratory's films no better than assuming none. In–Zn and In–Ga–Zn oxides read 0.45 to 0.75, and no oxide of Hf or Zr could be checked. Other temperatures are nearly unchecked, and the cold values can be much lower still, as Si₃N₄'s was at 100 K.", "at_300_k_w_per_m_k": 0.661, "along_x_y_and_z_at_300_k_w_per_m_k": [0.712, 0.65, 0.621], "by_temperature_w_per_m_k": {"100 K": 0.335, "150 K": 0.455, "200 K": 0.543, "250 K": 0.61, "300 K": 0.661, "400 K": 0.729, "500 K": 0.77, "600 K": 0.796}}, "dielectric_response": {"method": "Perturbation theory in r²SCAN+rVV10 by our DFT code, on a shifted 2×2×2 mesh, with the ions' part from the harmonic modes at Γ. One soft mode can dominate that part in a cell.", "known_error": "These weren't themselves checked against measurements. In 356 oxide cells both constants were a median 2% above those of a method in VASP, whose static constant erred by about 25% against measured oxides. That one was 1.6 to 1.8 times too high for five of nine films with much La or Zr, and only 0.4 to 0.6 of the four highest measured constants, those of Nb₂O₅, SrTa₂O₆, LaLuO₃ and a bismuth borate.", "electronic_dielectric_constant": 3.87, "static_dielectric_constant": 13.9, "mean_born_charges_e": {"Al": 3.24, "O": -2.26, "Ta": 5.71}}, "run_times": ["r²SCAN+rVV10 relaxation, perturbation theory with a field and Allen–Feldman sums in our DFT code (97 atoms): 540 s on 16 vCPUs (AMD EPYC)."]}